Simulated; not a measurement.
{"formula": "C9H14EuN3O10S3", "space_group": "P-1", "property": "band gap", "method": {"name": "HSE06, without phonons or spin–orbit coupling", "program": "dft", "known_error": "We have no test on trivalent europium, whose empty 4f level may set the gap, and in our tests on three chalcogenides of divalent europium, whose gaps start from 4f levels, HSE06 was 1 to 1.5 eV narrower than the measured gap."}, "notes": ["HSE06 with spin–orbit coupling isn't set up here for magnets.", "Spin–orbit coupling, which is left out, splits a partly filled f shell, and may change this gap markedly.", "Coordinates of k are in the reciprocal axes of the conventional cell.", "The remaining notes are on the crystal's structure and ground state.", "r²SCAN puts Eu's filled 4f levels too high, which narrows the gap of a compound of divalent Eu or closes it, and its volume can be 5% too small. It also binds trivalent Eu too weakly, by about 0.6 eV for each Eu atom beyond its usual error, in our test against measurement.", "r²SCAN+rVV10 can choose the wrong magnetic order, or give one to a crystal that really has none."], "caution": "The crystal's structure or ground state is in some doubt; see the notes after the results.", "values": {"band_gap_eV": 2.13, "gap_type": "direct", "valence_top_at": "zone-boundary point k = (0.5, 0.5, −0.5)", "conduction_bottom_at": "zone-boundary point k = (0.5, 0.5, −0.5)", "least_direct_gap_eV": 2.13, "band_gap_with_spin_orbit_eV": null}, "structure": {"cell": {"a": 8.22, "b": 8.927, "c": 11.537, "alpha": 99.3, "beta": 101.22, "gamma": 94.54}, "sites": [["N", "2i", 0.1099, 0.0525, 0.3215], ["N", "2i", 0.1163, 0.8862, 0.5865], ["N", "2i", 0.1277, 0.131, 0.7061], ["H", "2i", -0.0062, 0.41, 0.7205], ["H", "2i", 0.0003, 0.8101, 0.9849], ["H", "2i", 0.0735, 0.2425, 0.1502], ["H", "2i", 0.0884, 0.5232, 0.155], ["H", "2i", 0.2164, 0.7418, 0.4923], ["H", "2i", 0.2114, 0.0775, 0.0973], ["H", "2i", 0.2033, 0.8447, 0.8775], ["H", "2i", 0.3611, 0.2136, 0.4334], ["H", "2i", 0.373, -0.0103, 0.1058], ["H", "2i", 0.3519, 0.3206, 0.6755], ["H", "2i", 0.3441, 0.6484, 0.5493], ["H", "2i", 0.3511, 0.963, 0.8694], ["H", "2i", 0.4057, 0.4072, 0.5014], ["H", "2i", 0.439, 0.7053, 0.3316], ["Eu", "2i", 0.4861, 0.3286, 0.0912], ["C", "2i", -0.0106, 0.393, 0.8114], ["C", "2i", 0.0243, 0.9146, 0.2799], ["C", "2i", 0.0322, 0.1482, 0.3871], ["C", "2i", 0.1642, 0.4272, 0.8902], ["C", "2i", 0.1929, 0.0245, 0.6398], ["C", "2i", 0.3281, 0.3283, 0.4254], ["C", "2i", 0.3704, 0.3625, 0.3104], ["C", "2i", 0.4522, 0.2508, 0.6997], ["C", "2i", 0.4925, 0.2671, 0.8344], ["O", "2i", 0.0003, 0.8397, 0.9074], ["O", "2i", 0.2152, 0.344, 0.9641], ["O", "2i", 0.2435, 0.5463, 0.874], ["O", "2i", 0.2622, 0.3642, 0.2179], ["O", "2i", 0.287, 0.6635, 0.4702], ["O", "2i", 0.329, 0.0852, 0.0934], ["O", "2i", 0.316, 0.8544, 0.8602], ["O", "2i", 0.466, 0.5983, 0.106], ["O", "2i", 0.4842, 0.1558, 0.8881], ["O", "2i", 0.4747, 0.6184, 0.6902], ["S", "2i", 0.1171, 0.3369, 0.4431], ["S", "2i", 0.1266, 0.7881, 0.1951], ["S", "2i", 0.3953, 0.059, 0.6187]], "relaxed_in": "r²SCAN+rVV10", "starting_structure": "a measured one from the Crystallography Open Database"}, "ground_state": {"method": "r²SCAN+rVV10", "program": "dft", "energy_above_hull_meV_per_atom": 143, "band_gap_eV": 0.24, "magnetic_order": "ferromagnetic", "kind_of_order_is_decided_in_this_method": false}, "notes_on_the_results": {"notes": ["Both edges belong to the majority spin.", "The conduction bands are as low at the zone-boundary point k = (0.5, 0, −0.5), to within 0.01 eV.", "The remaining notes are on the crystal's structure and ground state.", "Its Eu has a moment of about 6 μB, which marks it as trivalent, or nearly so. The real trivalent ion has no moment in its ground state, since its orbital moment, which is left out here, cancels its spin. r²SCAN+rVV10 also puts its one empty majority-spin 4f level at or just above the Fermi level, which closes any real gap or makes it far too narrow.", "The magnetic order is undecided, since the lowest states are too close to rank with confidence."]}, "run_times": {"this_property": ["HSE06 single point with band energies (80 atoms, 12 k-points, bands at 7 k-points, spin-polarised): 12 min on 32 vCPUs (Intel Xeon)."]}}